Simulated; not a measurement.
{"formula": "BaCaSe2", "space_group": "R-3m", "property": "spin–orbit splittings at the band edges", "method": {"name": "r²SCAN with spin–orbit coupling", "program": "dft", "known_error": "In our tests on 11 semiconductors with no atom heavier than tellurium, r²SCAN's split-off energies were typically 5% under the measured ones (in Carrier and Wei, arXiv:cond-mat/0403409), while its gaps are usually too narrow, and its spin splittings have had only one test against measurement (Sakano et al., arXiv:1205.3005)."}, "notes": ["The bands, and so the gap, were made self-consistent with spin–orbit coupling, with no atom moved.", "The crystal has an inversion, which with time reversal keeps every level twofold, so no band's spins are split.", "Coordinates of k are in the reciprocal axes of the conventional cell.", "The remaining notes are on the crystal's structure and ground state.", "The gap in r²SCAN+rVV10 is typically 20 to 30% too narrow, by our tests."], "values": {"r²SCAN_gap_without_the_coupling_eV": 2.25, "r²SCAN_gap_with_the_coupling_eV": 2.14, "valence_top_at": "Γ", "conduction_bottom_at": "zone-boundary point k = (0, 0.5, 1)", "valence_split_off_energy_eV": 0.4, "valence_spin_splitting_meV": 0, "valence_spin_splitting_coefficient_α_eV_Å": 0, "conduction_spin_splitting_meV": 0, "conduction_spin_splitting_coefficient_α_eV_Å": 0}, "structure": {"cell": {"a": 4.416, "c": 21.794}, "sites": [["Ba", "3a", 0, 0, 0], ["Ca", "3b", 0, 0, 0.5], ["Se", "6c", 0, 0, 0.241]], "relaxed_in": "r²SCAN+rVV10", "starting_structure": "a calculated one from the Alexandria database"}, "ground_state": {"method": "r²SCAN+rVV10", "program": "dft", "energy_above_hull_meV_per_atom": 40, "magnetic_order": "none"}, "notes_on_the_results": {"notes": ["Without the coupling, the valence edge at Γ has three levels within 79 meV. With it, the second pair of levels there lies 61 meV lower than the first, and the third 439 meV lower. That fits one threefold level which the crystal field has split, with a split-off energy of 403 meV, though the levels' orbitals weren't examined.", "Without the coupling, the conduction edge isn't a threefold level that lies clear of the other bands, so it gets no split-off energy."]}, "run_times": {"this_property": ["r²SCAN single point, 2 runs (4 atoms): 6 s (108 k-points) and 8 s (338 k-points) on 4 vCPUs (AMD EPYC).", "r²SCAN single point with band energies, 2 runs (4 atoms, 108 k-points): 6 s (bands at 8 k-points) and 9 s (bands at 69 k-points) on 4 vCPUs (AMD EPYC).", "r²SCAN+SOC single point with band energies (4 atoms, 108 k-points, with a search for the band edges over many further k-points): 7 s on 16 vCPUs (AMD EPYC).", "Together these used 3.8 vCPU-minutes."]}}